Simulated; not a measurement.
{"step": "H in the O vacancy → the vacancy + H on a nearby anion, in a cell of charge +1", "site": "a vacancy of O", "place": "0.8 Å into the amorphous HfO₂ from interface 2, amorphous InGaZn₄O₇ over amorphous HfO₂", "stack": "amorphous HfO₂ on amorphous InGaZn₄O₇", "series": ["the reactions of one O vacancy (at O209, a vacancy of O) in a stack of amorphous HfO₂ on amorphous InGaZn₄O₇, by the reagent", "the step H in the O vacancy → the vacancy + H on a nearby anion, in a cell of charge +1, at the O vacancy of amorphous HfO₂ in a stack of amorphous HfO₂ on amorphous InGaZn₄O₇, by its depth at interface 2, amorphous InGaZn₄O₇ over amorphous HfO₂"], "model": "The clean cell has 263 atoms and is 11.0 × 11.0 Å in the plane. It repeats 14 Å of amorphous InGaZn₄O₇ and 12 Å of amorphous HfO₂, with no vacuum. The periodic stack has 14 Å of amorphous InGaZn₄O₇ and 12 Å of amorphous HfO₂, with two abrupt interfaces and no hydrogen. Both glasses were melted and quenched together, with walls to keep their cations from mixing, on the learned potential NEP89, and then annealed on the learned potential PET-MAD, while a restraint kept the layers from polarising along the normal. This one was chosen from 10 that r²SCAN relaxed, by their energies, gaps, built-in fields and odd coordinations. r²SCAN aged it by keeping whichever of 560 local disturbances lowered it, and relaxed its atoms and its period at a fixed area. It is one model of many possible local structures.", "method": "Plane-wave PAW DFT in our DFT code, with waves that fade out about a cutoff of 510 eV and end at 561, the one k-point (¼, ¼, ¼) and 0.01 eV of Gaussian smearing. A model of springs sketched routes for this step, with its possible partners and the sides from which they meet. A learned potential followed those, and proposed 4 routes. The meta-GGA r²SCAN took a single point at each one's top, and relaxed the ends of the lowest 3, with all atoms free in a fixed lattice. It ran a climbing-image nudged elastic band of five inner images on 1 of them. The values in the screened hybrid HSE06 and the double range-separated hybrid HISS are single points on r²SCAN's structures. A charge's periodic images are removed by this study's own solution of Komsa and Pasquarello's model for layered dielectrics. A band edge is the bulk's in the same functional, lined up by the potential in its layer. Every functional's start, top and end were solved with a search for lower electronic states. This is one step at one site of one model, and another mechanism can be lower. The energies have no vibrations, tunnelling or temperature.", "known_errors": "Against 10 measured activation energies of H₂'s reaction with dangling bonds and of the H's loss, with zero-point terms, HSE06 was 0.35 eV off on average (16% of their size). That missed our marks, but beat predicting no change between like cases. The others' mean misses were: HISS 0.36 eV (17%), r²SCAN 0.39 eV (18%). At the Si and Ge of a channel, its barriers counted from H₂ in the gas were on average 0.33 eV too low (21%), and its energies to free an H atom 0.48 eV too high (18%). Some of the measured barriers count from H₂ dissolved in the oxide, which could move that first error by 0.1 eV (6%) either way. Those are all in Si, SiGe, SiC or SiO₂, and no other material's, passivant's or step's energy was checked. In 162 cases drawn at random, a wider search from another seed found a top over 0.1 eV lower in r²SCAN for 11, by up to 1.05 eV (65% of its barrier). In 124 cases, VASP's r²SCAN barrier on the same structures differed by 0.01 eV on average (0.9%).", "notes": ["The hybrids' values are single points on r²SCAN's path.", "In HSE06, HISS and r²SCAN the top has an electron in the stack's own bands, or on atoms further from the site. Its energy then may depend on this thin cell, so no barrier or reaction energy uses it.", "In HSE06, HISS and r²SCAN the end has two electrons in the stack's own bands, or on atoms further from the site. Its energy then may depend on this thin cell, so no barrier or reaction energy uses it."], "conventions": "The reaction energy is the end's less the start's. Each is this route's own local minimum, with the reactants or the products side by side, and their lowest form can lie well under it. Atoms keep their numbers in the clean stack, but for added ones and the site's own H, which follow those, and z runs across the layers. Each near atom is given in one periodic image, so a bond may cross the cell's edge. An IAO charge is an atom's charge in our DFT code's intrinsic atomic orbitals. This thin cell's gap is wider than the bulk's, so it can hold a carrier on atoms that it would leave in a thick layer.", "bonds_in_r²SCAN": {"broken": ["Zn30–O226", "Zn51–O197", "Zn51–O226", "Hf148–H264", "Hf173–H264", "Hf179–H264"], "formed": ["Zn30–O263", "Zn51–O110", "O226–H264"]}, "paths": {"r²SCAN": {"note": "These energies are of the electronic state that the band followed. With the atoms unmoved, the search for lower states lowered the top by 0.15 eV. Only the start, top and end were searched.", "distance_along_it_angstrom": [0.0, 0.55, 1.25, 2.0, 2.82, 3.52, 4.27], "uncorrected_energy_eV": [0.0, 0.14, 1.75, 0.33, 0.16, 0.04, -0.03], "lengths_angstrom": {"Zn30–O226": [1.98, 1.97, 2.01, 2.14, 2.31, 2.75, 2.84], "Zn30–O263": [2.73, 2.82, 2.83, 2.77, 2.3, 2.11, 2.04], "Zn51–O110": [3.57, 3.5, 3.38, 3.15, 2.98, 2.89, 2.16], "Zn51–O197": [2.05, 2.05, 2.06, 2.11, 2.18, 2.23, 2.87], "Zn51–O226": [2.16, 2.23, 2.69, 3.08, 3.42, 3.85, 4.36], "Hf148–H264": [2.33, 2.13, 2.27, 2.67, 2.84, 2.86, 2.88], "Hf173–H264": [2.01, 1.98, 2.28, 2.57, 2.53, 2.42, 2.38], "Hf179–H264": [2.23, 2.64, 3.03, 3.49, 3.87, 3.95, 3.94], "O226–H264": [2.43, 2.19, 1.34, 0.97, 0.98, 0.99, 0.99]}}}, "hydrogen's_vibrations_in_r²SCAN": {"moving_atoms_with_all_others_held": ["H264"], "harmonic_modes_per_cm": {"start": [751, 1017, 1454], "top": ["1330i", 822, 927], "end": [943, 1025, 3176]}, "zero_point_energy_to_add_eV": {"barrier": {"H": -0.091, "D": -0.065}, "reverse_barrier": {"H": -0.21, "D": -0.149}, "reaction_energy": {"H": 0.119, "D": 0.084}}}, "electrons_in_HSE06": {"gap of amorphous InGaZn₄O₇, eV": 2.47, "start": {"iao_charges": {"H264": -0.32, "Hf179": 1.51, "Hf148": 1.5, "Hf173": 1.44, "O226": -1.24}}, "top": {"iao_charges": {"H264": 0.01, "Hf179": 1.52, "Hf148": 1.49, "Hf173": 1.43, "O226": -1.05}, "hirshfeld_spins": {"O226": 0.26, "H264": 0.18, "Hf173": 0.17, "Hf148": 0.05}}, "end": {"iao_charges": {"H264": 0.34, "Hf179": 1.55, "Hf148": 1.52, "Hf173": 1.53, "O226": -0.93}}}, "ends_in_r²SCAN": {"start": [{"atom": "H264", "bonds_angstrom": {"Hf173": 2.011, "Hf179": 2.228, "Hf148": 2.333}, "bond_angles_degrees": [99.5, 108.8, 109.8]}, {"atom": "Hf179", "bonds_angstrom": {"O229": 2.072, "O242": 2.135, "O253": 2.155, "H264": 2.228, "O188": 2.236, "O237": 2.27, "O108": 2.292, "O198": 2.385}}, {"atom": "Hf148", "bonds_angstrom": {"O188": 2.053, "O207": 2.09, "O263": 2.09, "O214": 2.095, "O197": 2.188, "O226": 2.193, "H264": 2.333}}, {"atom": "Hf173", "bonds_angstrom": {"O231": 2.0, "H264": 2.011, "O248": 2.041, "O202": 2.074, "O207": 2.097, "O229": 2.131}}, {"atom": "O226", "bonds_angstrom": {"Zn38": 1.951, "Zn30": 1.98, "Zn51": 2.157, "Hf148": 2.193}, "bond_angles_degrees": [89.7, 100.9, 103.7, 107.3, 121.2, 136.2]}], "end": [{"atom": "H264", "bonds_angstrom": {"O226": 0.986}}, {"atom": "Hf179", "bonds_angstrom": {"O229": 2.06, "O242": 2.116, "O253": 2.127, "O108": 2.179, "O237": 2.193, "O188": 2.226, "O198": 2.39}}, {"atom": "Hf148", "bonds_angstrom": {"O214": 2.017, "O197": 2.034, "O188": 2.037, "O207": 2.115, "O263": 2.137, "O226": 2.245}}, {"atom": "Hf173", "bonds_angstrom": {"O248": 1.999, "O231": 2.017, "O202": 2.069, "O207": 2.088, "O229": 2.114}}, {"atom": "O226", "bonds_angstrom": {"H264": 0.986, "Zn38": 2.06, "Hf148": 2.245}, "bond_angles_degrees": [97.6, 120.8, 124.5]}]}, "near_atoms_in_r²SCAN_angstrom": {"start": {"H264": [-0.49, -0.15, -0.57], "O226": [1.02, -0.63, 1.27], "Hf148": [1.5, -1.35, -0.75], "Hf173": [-0.07, 1.37, -1.81], "Zn38": [-0.83, -0.52, 1.88], "O231": [0.92, 2.1, -0.23], "O188": [-0.25, -2.42, -0.87], "Zn30": [1.76, 1.2, 1.3], "O207": [1.53, 0.09, -2.26], "O198": [-2.25, -1.62, 0.95], "O229": [-1.42, 0.03, -2.76], "Hf179": [-2.15, -1.38, -1.42], "O189": [-1.54, 1.22, 2.32], "O202": [-1.79, 2.35, -1.19], "O242": [-3.24, 0.29, -0.65], "O263": [3.27, -0.3, -0.41], "In17": [-2.65, 1.95, 0.7], "O197": [2.38, -2.73, 0.71], "Zn51": [1.28, -2.44, 2.42], "O134": [1.28, 2.57, 2.54], "O93": [-0.16, -1.08, 3.74], "O214": [2.15, -2.65, -2.26], "In18": [3.75, -1.21, 1.45], "O126": [3.62, 0.76, 2.17], "Hf151": [3.64, 0.88, -2.08], "Hf180": [-0.25, -4.39, -1.32], "Zn52": [1.62, -0.36, 4.24], "O252": [2.85, -1.7, 3.42], "O110": [0.93, -4.24, 5.49]}, "top, those over 0.1 Å from the start": {"H264": [0.0, 0.0, 0.0], "O226": [0.77, -0.42, 1.02], "Hf148": [1.58, -1.4, -0.83], "Zn38": [-0.94, -0.58, 2.01], "O231": [0.92, 2.2, -0.24], "O188": [-0.27, -2.3, -0.96], "O229": [-1.39, 0.0, -2.66], "Hf179": [-2.25, -1.42, -1.45], "O197": [2.29, -2.65, 0.77], "Zn51": [1.31, -2.54, 2.58]}, "end, those over 0.1 Å from the start": {"H264": [0.28, 0.79, 0.47], "O226": [0.04, -0.13, 0.21], "Hf148": [1.51, -1.46, -0.84], "Zn38": [-0.98, -0.64, 1.93], "O188": [-0.32, -2.34, -1.0], "Zn30": [2.29, 1.38, 1.04], "O198": [-2.35, -1.72, 0.93], "O229": [-1.4, -0.05, -2.62], "Hf179": [-2.32, -1.47, -1.44], "O263": [3.01, -0.08, -0.2], "O197": [2.24, -2.58, 0.7], "Zn51": [1.29, -2.83, 3.39], "O134": [1.42, 2.31, 2.47], "O93": [-0.07, -1.12, 3.65], "In18": [3.71, -1.31, 1.56], "O126": [3.73, 0.66, 2.29], "Zn52": [1.69, -0.16, 4.18], "O110": [1.0, -4.02, 5.18]}}, "run_times": ["r²SCAN relaxation in our DFT code (263 atoms): 108 s on 16 vCPUs (AMD EPYC).", "r²SCAN single point with a search for lower states in our DFT code, 4 runs (263 atoms): 173 to 830 s each on 32 vCPUs (AMD EPYC, Intel Xeon).", "sketches of the reaction's routes from a model of springs: 4 s on 2 vCPUs (AMD EPYC).", "searches for saddles and their ends with a learned potential, and not DFT (263 atoms): 39 s on one shared H100.", "r²SCAN single point in our DFT code, 4 runs (263 atoms): 83 to 153 s each on 16 vCPUs (AMD EPYC, Intel Xeon).", "r²SCAN relaxation of a reaction's end in our DFT code, 6 runs (263 atoms): 174 to 469 s each on 16 vCPUs (AMD EPYC, Intel Xeon).", "r²SCAN elastic band in our DFT code (263 atoms): 926 s on 32 vCPUs (AMD EPYC).", "HSE06 single point with a search for lower states in our DFT code, 4 runs (263 atoms): 63 to 90 s each on one H200.", "HISS single point with a search for lower states in our DFT code, 4 runs (263 atoms): 78 to 106 s each on one H200.", "r²SCAN displacements of hydrogen in our DFT code, 3 runs (263 atoms): 306 to 570 s each on 16 vCPUs (AMD EPYC, Intel Xeon)."]}